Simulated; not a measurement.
{"formula": "Zr3Pd4Ge4", "space_group": "Immm", "property": "optical response and colour of a metal", "method": {"name": "r²SCAN", "program": "dft", "known_error": "In our tests on 21 metals, its reflectance near 633 nm missed the measured one by 4 percentage points in the median, but by 19 to 28 in copper, TiN and AuAl₂, and in an earlier test by 38 in VN."}, "notes": ["The spectrum is that of independent particles, without local fields or spin–orbit coupling. The free electrons' damping isn't calculated, but taken as 0.1 eV. The transitions between bands are smeared by 0.1 eV, and their lifetimes, which would smooth peaks and dips, are left out.", "A reflectance is a flat surface's at normal incidence, and the colour is that of its mirror reflection in daylight. They and ε are means over polarisations. The film is free-standing and has that mean ε, and the sunlight is AM1.5G. The sphere is far smaller than the wavelength, and a value for a range is a mean over photon energy.", "The lowest plasmon is taken as the first energy at which ε₁ rises through zero with an ε₂ under 2, or under 5 if that zero is sharp. The strongest peak of energy loss can lie far higher. Over 8 eV ε₁ often grazes zero, so the plasmon can be many eV wide, and another zero could have counted. Its energy hasn't been tested against measurement."], "structure": {"cell": {"a": 4.047, "b": 6.911, "c": 13.401}, "sites": [["Zr", "2a", 0, 0, 0], ["Zr", "4j", 0.5, 0, 0.3766], ["Pd", "8l", 0, 0.2956, 0.3247], ["Ge", "4h", 0, 0.1922, 0.5], ["Ge", "4i", 0, 0, 0.2129]], "relaxed_in": "r²SCAN", "starting_structure": "a calculated one from the Alexandria database"}, "values": {"unscreened_plasma_energy_of_free_electrons_eV": 1.88, "least_unscreened_plasma_energy_over_polarisations_eV": 1.15, "polarisation_of_plasmon_and_onset": "along a", "lowest_plasmon_eV": 16.67, "interband_onset_eV": null, "reflectance_percent": {"450 nm": 51, "550 nm": 49, "633 nm": 49, "650 nm": 50}, "permittivity_at_633_nm": {"ε1": 6.3, "ε2": 19}, "interband_ε2": {"0.5 eV": 61, "0.75 eV": 35, "1 eV": 29, "1.25 eV": 29, "1.5 eV": 24, "2 eV": 19, "3 eV": 15, "5 eV": 9.2}, "colour_CIELAB": {"L*": 76, "a*": -1, "b*": -1, "C*": 1}, "sunlight_absorbed_by_an_opaque_piece_percent": 47, "daylight_through_a_10_nm_film_percent": 22, "width_of_hyperbolic_range_eV": 0.0, "absorption_of_a_small_sphere_in_water_um2_per_um3": {"400 to 700 nm": 12, "700 to 1350 nm": 4.6}, "mean_interband_ε2_from_800_to_2500_nm": 33}, "ground_state": {"method": "r²SCAN", "program": "dft", "energy_above_hull_meV_per_atom": 51, "magnetic_order": "none"}, "notes_on_the_results": {"notes": ["The free electrons' plasma energy is 1.88 eV (2.3 along a, 1.9 along b and 1.2 along c). The plasmon is given for light polarised along a, where the crystal conducts best. That polarisation's ε₁ first rises through zero at 0.33 eV, but with an ε₂ of 62 that is too damped to count as a plasmon. The lowest zero that is sharp, or has little loss, is the plasmon at 16.67 eV.", "For light polarised along a, the ε₂ of the transitions between bands is already over 1 at 0.3 eV, the lowest energy that is looked at, so no onset is given. A clear window, in which it stays under 1 just above the plasmon, is looked for only where the plasmon lies under 5 eV.", "The absorption of a small sphere of it in water has no strong, clear peak between 0.5 and 5 eV, but rises to 53 μm² per μm³ by 5 eV. The sphere's plasmon needs ε₁ near −3.5 and a small ε₂.", "From 3.71 eV to 5.08 eV, ε₁ is negative for one polarisation and positive for another, and that is the widest of several such stretches. But to count as hyperbolic it has to be larger in size than ε₂ in both, and no such range is 0.05 eV wide. Within that stretch it comes nearest at 4.34 eV, where ε is 0.66 + 10i along a, 1.7 + 9.1i along b and −2.0 + 11i along c."]}, "run_times": {"this_property": ["r²SCAN single point with independent-particle optics (11 atoms, 432 k-points, 174 bands, k·p interpolation between the k-points): 2.7 min on 4 vCPUs (AMD EPYC)."]}}